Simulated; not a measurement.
{"formula": "KCoF3", "space_group": "Pm-3m", "property": "magnetic ground state among collinear orders", "method": {"name": "r²SCAN+U (U = 2.3 eV on Co)", "program": "dft", "known_error": "On oxides and halides with a U in our tests, it told rightly whether a magnet has a net moment or is an antiferromagnet in 158 of 184, missed measured ordered moments by 0.3 μB on average, and gave an order to 10 of 11 that really have none. Its competing phases and elements may have used one too. Put on one zero, their energies agreed within 0.13 meV per atom in nine of ten, but about one magnetic run in fifty ended in another state."}, "notes": ["The moments are spins alone, and a site's is that within a sphere whose radius is about 0.4 of its atom's shortest bond.", "In our tests on five chlorides and bromides, the gap in r²SCAN with a U was up to 1.5 eV too narrow. We have tested no fluoride, whose gap may be several eV too narrow."], "caution": "Some of these results are doubtful; see the notes after them.", "values": {"magnetic_order": "antiferromagnetic", "kind_of_order_is_decided_in_this_method": true, "net_moment_μB_per_formula_unit": 0.0, "site_moments_μB": {"Co": [2.63, -2.63]}, "list_of_orders": [{"order": "the ground state's order (spins opposed in all of the Co–Co pairs at 4.07 Å)", "energy_meV_per_magnetic_atom": -51}, {"order": "spins opposed in 2/3 of the Co–Co pairs at 4.07 Å", "energy_meV_per_magnetic_atom": -35}, {"order": "spins opposed in 1/3 of the Co–Co pairs at 4.07 Å", "energy_meV_per_magnetic_atom": -17.9}, {"order": "parallel spins", "energy_meV_per_magnetic_atom": 0}]}, "structure": {"cell": {"a": 4.064}, "sites": [["K", "1a", 0, 0, 0], ["Co", "1b", 0.5, 0.5, 0.5], ["F", "3c", 0, 0.5, 0.5]], "relaxed_in": "r²SCAN+U (U = 2.3 eV on Co)", "starting_structure": "a measured one from the Crystallography Open Database"}, "measured": ["The measured magnetic order is antiferromagnetic, in a G-type pattern, at low temperature (quoted by Kholid et al., Nature Communications, 2023).", "A real order can be non-collinear, or repeat over a longer distance than any of the few arrangements that are calculated."], "ground_state": {"method": "r²SCAN+U", "program": "dft", "energy_above_hull_meV_per_atom": 0}, "notes_on_the_results": {"notes": ["By their coarse meshes of k-points, the list's energies can be several meV off.", "Spins are opposed in all of the Co–Co pairs at 4.06 Å and in none at 5.75 Å. The spins form alternating (1 1 −1) layers, 2.4 Å apart. In the usual cubic axes of the undistorted crystal, they are (111) layers. The pairs that F bridges at over 140° are Co–F–Co at 4.06 Å (180°), all opposed.", "This is the lowest state found from seven collinear starts. The list's distances and energies, per Co, are from rougher runs with fewer k-points, on the structure to which parallel spins first relaxed. With the two compared states relaxed and with the full k-points, this state lies 45 meV per Co below parallel spins. The list leaves out the state without moments, which lies at +2427.", "Parallel spins gain 5.7 meV per Co when they are relaxed from bonds that are long and short in turn from ion to ion, which the starting structure's symmetry forbids. The comparison of the orders is with that state, and so holds a change of structure, and perhaps of the orbitals' filling, that the list's differences don't.", "The electrons with a U may settle in several states, and this is the lowest that a search found in this cell. The orbitals with a U have less symmetry than the starting structure, and the atoms were free to follow. A run that starts from free atoms' orbitals, with high parallel spins, ends instead in a metal. Before DFT's relaxation, which may have begun from a structure that a learned potential had relaxed, that lies 219 meV per atom above the lowest state that a search of the orbitals finds."]}}